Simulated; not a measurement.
{"material": "amorphous Sr₀.₉Al₀.₁O₁.₀₅ on InP", "family": "amorphous insulators on silicon, germanium and other cubic channels", "design": {"channel": "InP", "host": "Sr", "guest": "Al", "share": 0.1, "nitrogen": 0}, "what": "one cell of amorphous Sr₀.₉Al₀.₁O₁.₀₅", "formula": "Al6Sr49O58", "method": "Quenched from the melt with the learned potential PET-MAD, which also gave the vibrations, and relaxed with its cell in r²SCAN (our DFT code). The gap with vibrations is from one snapshot, so its difference from the gap at rest is noisy. A gap is at Γ. It passes over one filled level for every 20 anions, and up to as many empty ones that are spread over fewer than ten atoms. Our DFT code is version 0.2.0, and VASP is version 6.6.1, in our patched build r10. PET-MAD gives forces in two ways, as the gradient of its energy and by a quicker direct prediction, which needn't agree with it. This cell was quenched with the gradient, and the glasses in the method's own check against measurements with the direct forces. The optical permittivity is from r²SCAN in VASP.", "check_against_measurements": {"summary": "This method failed its check, against internal photoemission from one group on 12 channels and photoemission from seven groups on silicon. Between channels, a change in the insulator's conduction edge over the channel's valence edge was 0.68 eV off (root mean square), where 0.5 was allowed and predicting no change gives 0.70. A change of insulator was 0.69 eV off for electrons, against 0.64, and 0.87 for holes, against 0.92. Without silica, both were about twice as far off as predicting no change. Against internal photoemission, the conduction edges of insulators other than silica lay 0.5 eV too low on silicon, on average, and 0.5 eV too high on germanium. Barriers for holes were 0.7 eV too high on average, and Al₂O₃'s and HfO₂'s on silicon 0.9 to 2.3 eV too high. Nine of the alloy channels weren't compared, SiGe among them. The channel's gap, which the barrier for electrons subtracts, is unchecked, as are the density, the permittivity and the bonds.", "properties": {}}, "caveats": ["By our own rule, a cell is partly crystallised if its cations' strongest Bragg peak is over half a perfect crystal's. Glassy ones have 0.15 to 0.4 of it, and some lie between.", "The hybrid's gaps of these glasses can miss those of real films by about 2 eV either way. Silica's is 9.9 eV against a measured 8.9 (Afanas'ev and Stesmans, 2000)."], "quench_ps": 13.8, "partly_crystallised": false, "density_g_cm3": 4.381, "optical_permittivity_zz": 3.3, "gap_ev": {"r2scan": 2.684, "hse06": 3.618, "dielectric_dependent_pbe0": 4.782, "dielectric_dependent_pbe0_with_vibrations": 4.571}, "cations": {"Al": {"anions_around": 4.0, "median_bond_angstrom": 1.772}, "Sr": {"anions_around": 5.449, "median_bond_angstrom": 2.541}}, "largest_force_left_ev_angstrom": 0.054, "structure_from_learned_potential": {"lattice_angstrom": [[12.84, 0.0, 0.0], [0.0, 12.84, 0.0], [0.0, 0.0, 12.84]], "sites_fractional": [["O", 0.8948, 0.2296, 0.601], ["O", 0.8696, 0.2728, 0.0856], ["Sr", 0.4221, 0.4073, 0.5252], ["Sr", 0.9401, 0.5848, 0.1592], ["Sr", 0.6437, 0.0229, 0.7525], ["O", 0.6272, 0.3318, 0.5125], ["O", 0.0842, 0.4902, 0.5334], ["Sr", 0.9817, 0.3833, 0.6685], ["Sr", 0.3373, 0.7412, 0.0825], ["O", 0.6441, 0.6376, 0.6031], ["Al", 0.5679, 0.21, 0.5489], ["O", 0.5591, 0.0784, 0.916], ["O", 0.9264, 0.6916, 0.8009], ["Sr", 0.0071, 0.8573, 0.4588], ["Sr", 0.7466, 0.3166, 0.6704], ["Sr", 0.6934, 0.5486, 0.1874], ["Sr", 0.457, 0.6531, 0.5572], ["O", 0.4329, 0.23, 0.5627], ["Sr", 0.0947, 0.6392, 0.8915], ["O", 0.8662, 0.9324, 0.3629], ["O", 0.3162, 0.0131, 0.4792], ["O", 0.8958, 0.7168, 0.5552], ["Sr", 0.8109, 0.2957, 0.4375], ["Sr", 0.5067, 0.9419, 0.495], ["O", 0.2676, 0.1349, 0.0617], ["O", 0.0312, 0.9126, 0.6379], ["Sr", 0.325, 0.6, 0.7778], ["Al", 0.1061, 0.9102, 0.7544], ["O", 0.5113, 0.6, 0.1086], ["O", 0.8382, 0.4539, 0.5507], ["O", 0.7968, 0.5243, 0.0401], ["O", 0.835, 0.4153, 0.28], ["Sr", 0.2827, 0.1514, 0.6379], ["Sr", 0.1915, 0.5326, 0.1305], ["O", 0.1846, 0.3287, 0.6376], ["Sr", 0.3315, 0.8645, 0.8588], ["Sr", 0.7199, 0.0443, 0.345], ["O", 0.7611, 0.6496, 0.3308], ["O", 0.2988, 0.5357, 0.5886], ["Sr", 0.8106, 0.5899, 0.6816], ["O", 0.2171, 0.8726, 0.0088], ["O", 0.0401, 0.0447, 0.1011], ["Sr", 0.9302, 0.3999, 0.9559], ["Sr", 0.4253, 0.4729, 0.9852], ["O", 0.1273, 0.1274, 0.5048], ["O", 0.5808, 0.115, 0.4526], ["O", 0.2742, 0.6063, 0.9604], ["Sr", 0.1857, 0.0955, 0.905], ["Sr", 0.7854, 0.8265, 0.2162], ["Sr", 0.4113, 0.1893, 0.3597], ["Sr", 0.0634, 0.6783, 0.6391], ["O", 0.0715, 0.5609, 0.2872], ["Sr", 0.4986, 0.7233, 0.2975], ["O", 0.163, 0.7852, 0.7696], ["Sr", 0.9325, 0.5571, 0.4164], ["O", 0.5618, 0.3305, 0.9806], ["Sr", 0.4364, 0.191, 0.0327], ["Al", 0.1866, 0.4654, 0.6237], ["Sr", 0.1842, 0.2574, 0.1635], ["O", 0.3127, 0.3721, 0.3786], ["Al", 0.889, 0.299, 0.2215], ["O", 0.2169, 0.991, 0.7389], ["O", 0.6169, 0.6291, 0.9028], ["Sr", 0.4872, 0.2601, 0.8025], ["O", 0.0158, 0.2717, 0.2715], ["O", 0.9174, 0.7597, 0.0927], ["O", 0.7067, 0.0044, 0.1477], ["O", 0.1586, 0.7425, 0.491], ["O", 0.6119, 0.8783, 0.3471], ["Sr", 0.2186, 0.352, 0.8391], ["O", 0.3177, 0.1968, 0.8218], ["Sr", 0.211, 0.5766, 0.4074], ["Sr", 0.1401, 0.3009, 0.4245], ["Sr", 0.2287, 0.9932, 0.1616], ["Sr", 0.9815, 0.0724, 0.2763], ["O", 0.8267, 0.4269, 0.7948], ["O", 0.0515, 0.2447, 0.8798], ["Al", 0.2027, 0.0567, 0.4134], ["Sr", 0.9409, 0.1328, 0.9795], ["O", 0.1328, 0.9576, 0.3469], ["Sr", 0.0181, 0.1059, 0.6499], ["O", 0.5047, 0.5487, 0.3972], ["Sr", 0.2746, 0.8518, 0.5949], ["O", 0.0173, 0.9701, 0.8437], ["O", 0.6428, 0.8913, 0.6194], ["O", 0.616, 0.1863, 0.6759], ["Sr", 0.5258, 0.974, 0.2087], ["Sr", 0.8718, 0.8512, 0.7289], ["O", 0.4842, 0.7923, 0.969], ["Sr", 0.8046, 0.7005, 0.955], ["O", 0.5138, 0.1587, 0.2022], ["O", 0.1403, 0.5176, 0.7446], ["Sr", 0.2614, 0.8116, 0.3425], ["O", 0.406, 0.7866, 0.4545], ["O", 0.3759, 0.8742, 0.2117], ["Sr", 0.7319, 0.7859, 0.4804], ["O", 0.6666, 0.7474, 0.0908], ["Sr", 0.6826, 0.1924, 0.1167], ["Sr", 0.0331, 0.8798, 0.0147], ["Sr", 0.5919, 0.7567, 0.755], ["O", 0.7295, 0.8684, 0.847], ["Sr", 0.6757, 0.5178, 0.4579], ["Sr", 0.6811, 0.4565, 0.9166], ["Al", 0.5663, 0.6903, 0.0161], ["O", 0.3099, 0.387, 0.1063], ["O", 0.0459, 0.5197, 0.022], ["O", 0.3969, 0.4304, 0.8048], ["Sr", 0.4095, 0.4728, 0.2512], ["O", 0.232, 0.1472, 0.3127], ["O", 0.406, 0.7631, 0.7108], ["O", 0.3107, 0.6377, 0.2499], ["O", 0.813, 0.1944, 0.2792], ["Sr", 0.6338, 0.9236, 0.9922]]}, "structure_after_r2scan": {"lattice_angstrom": [[13.06, 0.334, 0.48], [0.334, 12.555, -0.338], [0.48, -0.338, 12.479]], "sites_fractional": [["O", 0.8417, 0.1404, 0.6145], ["O", 0.8599, 0.2461, 0.1127], ["Sr", 0.3988, 0.3992, 0.5927], ["Sr", 0.9533, 0.5791, 0.16], ["Sr", 0.686, 0.0217, 0.751], ["O", 0.5866, 0.3318, 0.5361], ["O", 0.0864, 0.4953, 0.5351], ["Sr", 0.9875, 0.3891, 0.6994], ["Sr", 0.349, 0.7852, 0.0631], ["O", 0.6408, 0.6236, 0.5962], ["Al", 0.5495, 0.1984, 0.5373], ["O", 0.5266, 0.0294, 0.8581], ["O", 0.9113, 0.66, 0.7819], ["Sr", 0.0055, 0.8525, 0.4475], ["Sr", 0.7293, 0.2923, 0.6695], ["Sr", 0.7093, 0.5609, 0.2013], ["Sr", 0.4648, 0.6462, 0.5351], ["O", 0.4184, 0.2065, 0.5782], ["Sr", 0.0555, 0.6182, 0.9041], ["O", 0.8742, 0.9407, 0.3559], ["O", 0.276, 0.0092, 0.4915], ["O", 0.8966, 0.7024, 0.5397], ["Sr", 0.9174, 0.244, 0.4726], ["Sr", 0.5153, 0.9363, 0.518], ["O", 0.2262, 0.1941, 0.0674], ["O", 0.0165, 0.8967, 0.6427], ["Sr", 0.2935, 0.6512, 0.7847], ["Al", 0.0853, 0.9034, 0.7599], ["O", 0.5518, 0.5624, 0.078], ["O", 0.844, 0.4118, 0.559], ["O", 0.8258, 0.5187, 0.0399], ["O", 0.8103, 0.42, 0.2882], ["Sr", 0.2509, 0.154, 0.6439], ["Sr", 0.2112, 0.567, 0.1204], ["O", 0.2177, 0.3445, 0.6164], ["Sr", 0.3591, 0.96, 0.8337], ["Sr", 0.7447, 0.0395, 0.4641], ["O", 0.8246, 0.6644, 0.2982], ["O", 0.2828, 0.5703, 0.5922], ["Sr", 0.7819, 0.5598, 0.7028], ["O", 0.2592, 0.9363, 0.9948], ["O", 0.0349, 0.0209, 0.0916], ["Sr", 0.9315, 0.3575, 0.9673], ["Sr", 0.4399, 0.4828, 0.9434], ["O", 0.0891, 0.1555, 0.5133], ["O", 0.5662, 0.1125, 0.4199], ["O", 0.2261, 0.6743, 0.9731], ["Sr", 0.1478, 0.1066, 0.9229], ["Sr", 0.7901, 0.8423, 0.2205], ["Sr", 0.4006, 0.2189, 0.3629], ["Sr", 0.053, 0.6775, 0.6334], ["O", 0.0939, 0.5206, 0.2782], ["Sr", 0.5123, 0.7436, 0.2738], ["O", 0.1343, 0.7753, 0.7831], ["Sr", 0.9387, 0.5366, 0.4164], ["O", 0.5439, 0.3223, 0.9213], ["Sr", 0.4054, 0.2327, 0.0426], ["Al", 0.186, 0.481, 0.6253], ["Sr", 0.1425, 0.3384, 0.162], ["O", 0.3325, 0.4027, 0.3843], ["Al", 0.8748, 0.2963, 0.2491], ["O", 0.1868, 0.9899, 0.7384], ["O", 0.6601, 0.6147, 0.8804], ["Sr", 0.4788, 0.2066, 0.7845], ["O", 0.0011, 0.2848, 0.2933], ["O", 0.9619, 0.7349, 0.0569], ["O", 0.7171, 0.0135, 0.1235], ["O", 0.1616, 0.7538, 0.4714], ["O", 0.6315, 0.8728, 0.3557], ["Sr", 0.2115, 0.3602, 0.8529], ["O", 0.3069, 0.1744, 0.8282], ["Sr", 0.2223, 0.5837, 0.3983], ["Sr", 0.1593, 0.3293, 0.4251], ["Sr", 0.2339, 0.042, 0.165], ["Sr", 0.9774, 0.0682, 0.2684], ["O", 0.8206, 0.3886, 0.8047], ["O", 0.0493, 0.25, 0.8159], ["Al", 0.1794, 0.0741, 0.4228], ["Sr", 0.8818, 0.0489, 0.0113], ["O", 0.1261, 0.9771, 0.3386], ["Sr", 0.9998, 0.0983, 0.6872], ["O", 0.5631, 0.5709, 0.3516], ["Sr", 0.2636, 0.8492, 0.5944], ["O", 0.9987, 0.9706, 0.8597], ["O", 0.6819, 0.8894, 0.6098], ["O", 0.6139, 0.1429, 0.6393], ["Sr", 0.5458, 0.0066, 0.2512], ["Sr", 0.8537, 0.8256, 0.7035], ["O", 0.5006, 0.7596, 0.9501], ["Sr", 0.8142, 0.7068, 0.9537], ["O", 0.5006, 0.1902, 0.1939], ["O", 0.124, 0.513, 0.7523], ["Sr", 0.2789, 0.8444, 0.3426], ["O", 0.4183, 0.7967, 0.4494], ["O", 0.4043, 0.9076, 0.2047], ["Sr", 0.7316, 0.7443, 0.4677], ["O", 0.6618, 0.7472, 0.0931], ["Sr", 0.6863, 0.194, 0.1945], ["Sr", 0.0944, 0.853, 0.9971], ["Sr", 0.5851, 0.7605, 0.7583], ["O", 0.7324, 0.8682, 0.8589], ["Sr", 0.6829, 0.4607, 0.4515], ["Sr", 0.69, 0.4371, 0.9463], ["Al", 0.5907, 0.671, 0.0024], ["O", 0.3317, 0.4167, 0.0864], ["O", 0.0792, 0.4539, 0.0184], ["O", 0.3619, 0.4563, 0.7825], ["Sr", 0.4345, 0.4852, 0.2361], ["O", 0.2338, 0.1653, 0.3338], ["O", 0.4108, 0.7902, 0.7002], ["O", 0.3292, 0.6607, 0.2372], ["O", 0.8135, 0.1959, 0.3298], ["Sr", 0.6049, 0.9237, 0.9963]]}, "run_times": ["r²SCAN and HSE06 on the channel's crystal in our DFT code (8 atoms): 28 s on 16 vCPUs (AMD EPYC).", "melt and quench of the insulator on the channel with PET-MAD, 10 runs (231 atoms): 539 to 2,672 s each on 16 vCPUs (AMD EPYC, Intel Xeon).", "r²SCAN relaxation of the stack in our DFT code, 10 runs (231 atoms): 239 to 479 s each on 16 vCPUs (AMD EPYC, Intel Xeon).", "melt, quench and vibrations of the glass with PET-MAD, on its energy's gradient, 6 runs (113 atoms): 4,187 to 4,256 s each on 4 vCPUs (AMD EPYC).", "r²SCAN relaxation of the glass in our DFT code, 6 runs (113 atoms): 149 to 2,155 s each on 16 vCPUs (AMD EPYC, Intel Xeon).", "levels of the glass in our DFT code, once with HSE06 and twice with dielectric-dependent PBE0, 6 runs (113 atoms): 319 to 690 s each on 16 vCPUs (AMD EPYC, Intel Xeon)."]}